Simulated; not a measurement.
{"formula": "SrCu2GeS4", "space_group": "P3_221", "property": "band gap under pressure", "method": {"name": "r²SCAN, from cells of slightly less and more volume with the shape and atoms relaxed, at 0 K", "program": "our DFT code", "known_error": "In our tests of r²SCAN on nine mostly stiff crystals without moments, the gap's dE/d ln V was on average 1.0 eV from the measured one and its dE/dP 7 meV per GPa, though a soft crystal's error per GPa can be many times that."}, "notes": ["The remaining notes are on the crystal's structure and ground state.", "r²SCAN puts Cu's and Ag's filled d levels too high, so such a compound's gap is typically 0.6 to 1.1 eV too narrow, and can close."], "caution": "Some of these results are doubtful; see the notes after them.", "structure": {"cell": {"a": 6.138, "c": 15.208}, "sites": [["Sr", "3a", 0.4454, 0, "2/3"], ["Cu", "6c", 0.0752, 0.4237, 0.5782], ["Ge", "3b", 0.2854, 0, "1/6"], ["S", "6c", 0.0371, 0.5277, 0.948], ["S", "6c", 0.1022, 0.7674, 0.5022]], "relaxed_in": "r²SCAN", "starting_structure": "a measured one from the Crystallography Open Database"}, "values": {"gap_slope_with_pressure_meV_per_GPa": null, "gap_slope_with_log_volume_eV": null, "least_direct_gap_slope_with_log_volume_eV": -4.65, "hydrostatic_bulk_modulus_GPa": 64.7}, "ground_state": {"method": "r²SCAN", "program": "our DFT code", "energy_above_hull_meV_per_atom": 0, "band_gap_eV": 1.53, "magnetic_order": "none"}, "notes_on_the_results": {"notes": ["With 2% less and more volume (steps of 0.02 in ln V), and the shape and atoms relaxed, the pressure changes by +1.35 and −1.24 GPa, which is a bulk modulus of 64.7 GPa. Each 1% of volume changes a by 0.35% and c by 0.30%.", "The r²SCAN gap changes by +31 meV when squeezed and by −82 meV when stretched. Those make no single slope, as the bottom of the conduction bands moves to another k-point when stretched. The squeezed side alone gives a dE/d ln V of −1.57 eV and the stretched side −4.10, and neither counts as a result.", "The least direct gap changes by +94 meV when squeezed and by −92 meV when stretched, so its dE/d ln V is −4.65 eV and its dE/dP is 71.9 meV per GPa.", "The remaining notes are on the crystal's structure and ground state.", "The crystal's relaxation began in space group P3_2 with 24 atoms in the primitive cell, and ended within 0.03 Å of the higher symmetry of space group P3_221.", "An estimate puts this formula's other structure higher. It rests on a stored DFT result in ABINIT's r²SCAN, shifted by a fit to the scale of our DFT code's r²SCAN. Only the shift depends on a structure that a learned potential relaxed."]}, "run_times": {"this_property": ["Our DFT code, r²SCAN relaxation in a fixed cell, 5 runs (24 atoms, 72 k-points): from 21 s (2 steps) to 40 s (5 steps) on 16 vCPUs, summing to 2.6 min.", "Our DFT code, r²SCAN single point with band energies, 3 runs (24 atoms, 32 k-points, bands at 20 k-points): 15 to 25 s each on 16 vCPUs (AMD EPYC), summing to 58 s.", "Together these used 57 vCPU-minutes."]}}